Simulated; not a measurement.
{"series": "Binding of L, with a charge of −2, to give Ce(IV) with 2 × L, at a net charge of 0", "what_changes": "the ligand L", "about": "These values are gathered from the members' own records, and the series may have further members that aren't given here. A pair of members is compared in the methods that have both. The methods disagree on it if two put it in opposite orders, each by more than any stated margin, and it's otherwise too close to tell if one is within that margin. Signs are counted likewise. A percentage is null where the mean size is within the margin. Agreement between methods doesn't show that they're right.", "quantities": [{"quantity": "log₁₀ K of binding, with 12 outer waters", "methods_and_checks": ["Single points in def2-TZVPD and SMD water, with any CCSD(T) in a local approximation (DLPNO) and near its basis limit, on B3LYP-D4's structures and vibrations of the lowest forms that a learned potential proposed, at 25 °C. Any CCSD(T) has ωB97M-V's outer waters. All methods share their arrangements, which scatter by about 6 kJ/mol a solute, so small differences between members may be chance. Against 553 binding constants that were measured, or follow from measured constants, ωB97M-V's values with 12 outer waters were 2.5 powers of ten off on average (50% of their mean size), with a mean error of +1.8. The other methods' average misses were: PBE0-D3(BJ) 3.3, r²SCAN-D4 2.9, CCSD(T) 2.5 (on 131). Between like-charged cases that differ only in the ion or the ligand, the 2741 changes were off by 67% of their measured mean size, and 92% of the 1754 of a power of ten or more had the right sign. Within one oxidation state, the 2708 changes were off by 67% of their measured mean size, and 92% of the 1736 of a power of ten or more had the right sign. The check of ωB97M-V, whose marks were 2 powers of ten, 50% and 85%, was missed."], "members": [{"member": "malonate, as C₃H₂O₄²⁻", "note": "[Ce(C₃H₃O₄)(OH)(H₂O)₆]²⁺ + C₃H₂O₄²⁻ ⇌ [Ce(C₃H₂O₄)₂(H₂O)₄] + 3 H₂O.", "ωB97M-V": 10.0, "PBE0-D3(BJ)": 12.5, "r²SCAN-D4": 12.8}, {"member": "oxalate, as C₂O₄²⁻", "note": "[Ce(C₂O₄)(H₂O)₆]²⁺ + C₂O₄²⁻ ⇌ [Ce(C₂O₄)₂(H₂O)₅] + H₂O.", "ωB97M-V": 8.3, "PBE0-D3(BJ)": 7.5, "r²SCAN-D4": 9.1}, {"member": "sulfate, as SO₄²⁻", "note": "[Ce(SO₄)(H₂O)₇]²⁺ + SO₄²⁻ ⇌ [Ce(SO₄)₂(H₂O)₅] + 2 H₂O.", "ωB97M-V": 7.0, "PBE0-D3(BJ)": 10.1, "r²SCAN-D4": 9.1}], "agreement": {"margin": 0.5, "all methods": {"on_each_member's_sign": {"agree": 3, "disagree": 0}, "on_each_pair's_order": {"agree": 2, "disagree": 1}}, "PBE0-D3(BJ) against ωB97M-V": {"on_each_member's_sign": {"agree": 3, "disagree": 0}, "on_each_pair's_order": {"agree": 2, "disagree": 1}, "mean_difference": 1.6, "mean_absolute_difference_as_percent_of_the_mean_size": 25.3, "mean_absolute_difference_in_changes_between_members_as_percent_of_their_mean_size": 130.0}, "r²SCAN-D4 against ωB97M-V": {"on_each_member's_sign": {"agree": 3, "disagree": 0}, "on_each_pair's_order": {"agree": 2, "disagree": 0, "too_close_to_tell": 1}, "mean_difference": 1.9, "mean_absolute_difference_as_percent_of_the_mean_size": 22.5, "mean_absolute_difference_in_changes_between_members_as_percent_of_their_mean_size": 66.7}}}, {"quantity": "log₁₀ K of binding, with no outer waters", "methods_and_checks": ["Single points in def2-TZVPD and SMD water, with any CCSD(T) in a local approximation (DLPNO) and near its basis limit, on B3LYP-D4's structures and vibrations of the lowest forms that a learned potential proposed, at 25 °C. Each species' form was chosen by ωB97M-V, allowing for outer waters, and so needn't be its lowest without them, or in another method. Against 553 binding constants that were measured, or follow from measured constants, ωB97M-V's values with no outer waters were 9.3 powers of ten off on average (185% of their mean size), with a mean error of +9.3. The other methods' average misses were: PBE0-D3(BJ) 10.0, r²SCAN-D4 10.1, LC-ωPBE-D3(BJ) 10.4, CCSD(T) 9.1 (on 188). Between like-charged cases that differ only in the ion or the ligand, the 2741 changes were off by 121% of their measured mean size, and 93% of the 1754 of a power of ten or more had the right sign. Within one oxidation state, the 2708 changes were off by 120% of their measured mean size, and 93% of the 1736 of a power of ten or more had the right sign. The check of ωB97M-V, whose marks were 2 powers of ten, 50% and 85%, was missed."], "members": [{"member": "malonate, as C₃H₂O₄²⁻", "note": "[Ce(C₃H₃O₄)(OH)(H₂O)₆]²⁺ + C₃H₂O₄²⁻ ⇌ [Ce(C₃H₂O₄)₂(H₂O)₄] + 3 H₂O.", "ωB97M-V": 20.5, "PBE0-D3(BJ)": 21.4, "r²SCAN-D4": 22.2, "LC-ωPBE-D3(BJ)": 20.8}, {"member": "oxalate, as C₂O₄²⁻", "note": "[Ce(C₂O₄)(H₂O)₆]²⁺ + C₂O₄²⁻ ⇌ [Ce(C₂O₄)₂(H₂O)₅] + H₂O.", "ωB97M-V": 19.7, "PBE0-D3(BJ)": 18.6, "r²SCAN-D4": 20.6, "LC-ωPBE-D3(BJ)": 18.4}, {"member": "sulfate, as SO₄²⁻", "note": "[Ce(SO₄)(H₂O)₇]²⁺ + SO₄²⁻ ⇌ [Ce(SO₄)₂(H₂O)₅] + 2 H₂O.", "ωB97M-V": 16.7, "PBE0-D3(BJ)": 18.0, "r²SCAN-D4": 18.6, "LC-ωPBE-D3(BJ)": 17.5}], "agreement": {"margin": 0.5, "all methods": {"on_each_member's_sign": {"agree": 3, "disagree": 0}, "on_each_pair's_order": {"agree": 3, "disagree": 0}}, "PBE0-D3(BJ) against ωB97M-V": {"on_each_member's_sign": {"agree": 3, "disagree": 0}, "on_each_pair's_order": {"agree": 3, "disagree": 0}, "mean_difference": 0.367, "mean_absolute_difference_as_percent_of_the_mean_size": 5.8, "mean_absolute_difference_in_changes_between_members_as_percent_of_their_mean_size": 63.2}, "r²SCAN-D4 against ωB97M-V": {"on_each_member's_sign": {"agree": 3, "disagree": 0}, "on_each_pair's_order": {"agree": 3, "disagree": 0}, "mean_difference": 1.5, "mean_absolute_difference_as_percent_of_the_mean_size": 7.9, "mean_absolute_difference_in_changes_between_members_as_percent_of_their_mean_size": 26.3}, "LC-ωPBE-D3(BJ) against ωB97M-V": {"on_each_member's_sign": {"agree": 3, "disagree": 0}, "on_each_pair's_order": {"agree": 3, "disagree": 0}, "mean_difference": -0.0667, "mean_absolute_difference_as_percent_of_the_mean_size": 4.2, "mean_absolute_difference_in_changes_between_members_as_percent_of_their_mean_size": 55.3}}}, {"quantity": "the product's shortest bond from the centre to that ligand, in Å", "methods_and_checks": ["B3LYP-D4 in C-PCM water, with no outer waters. Each species' form was chosen by ωB97M-V, allowing for outer waters, and so needn't be its lowest without them, or in another method."], "members": [{"member": "malonate, as C₃H₂O₄²⁻", "note": "In [Ce(C₃H₂O₄)₂(H₂O)₄].", "B3LYP-D4": 2.255}, {"member": "oxalate, as C₂O₄²⁻", "note": "In [Ce(C₂O₄)₂(H₂O)₅].", "B3LYP-D4": 2.314}, {"member": "sulfate, as SO₄²⁻", "note": "In [Ce(SO₄)₂(H₂O)₅].", "B3LYP-D4": 2.346}]}]}